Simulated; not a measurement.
{"formula": "W2RhIr", "space_group": "Pmmm", "property": "orbital make-up of the electronic states", "method": {"name": "r²SCAN, with Löwdin's projections of the states", "program": "our DFT code", "known_error": "In our tests on 61 crystals, our DFT code and VASP agreed within 0.05 eV on a centre and 1 point on a share nine times in ten, but another choice of orbitals often changes a share by 10 to 60% of itself, and typically moves a centre by 0.1 eV, or by 0.3 for an early metal's d and 0.7 for a metal's p."}, "notes": ["Our DFT code projects the states on free atoms' orbitals, made orthogonal by Löwdin's method, and our own script averages over energy, so counts and shares are approximate.", "A shell's centre is the mean energy of the middle 80% of its filled states, over all its element's atoms, and its marks are the means around their 10% and 90% points. Its count includes its share of the bonds, so a formally empty shell has one too.", "Energies are from the Fermi level, and states are counted down to −12 eV, or −17 for W 5d. A shell may have gaps between its marks, so its centre is a mean and needn't be a level. Weight in a distant band can pull a mark far out, and the centre too.", "Densities of states are of both spins, and are converged to about 5%, except beside narrow peaks and in dips. Those at the Fermi level are averaged over about 0.1 eV, so beside a steep edge they take in its tail.", "The rest of the states lies in shells that aren't named, such as most elements' outer s, or in no orbital, as between the atoms. Most metals' empty p shells aren't projected on, so their neighbours' counts and shares take in part of that weight.", "These states are calculated without spin–orbit coupling, which would split Ir 5d and W 5d."], "structure": {"cell": {"a": 2.749, "b": 3.907, "c": 5.497}, "sites": [["W", "2q", 0, 0, 0.2506], ["Rh", "1f", 0.5, 0.5, 0], ["Ir", "1h", 0.5, 0.5, 0.5]], "relaxed_in": "r²SCAN", "starting_structure": "a calculated one from the Alexandria database"}, "values": {"filled_shells": {"W 5d": {"electrons_per_atom": 4.9, "centre_eV": -3.19, "lower_mark_eV": -6.0, "upper_mark_eV": -0.8}, "Rh 4d": {"electrons_per_atom": 8.2, "centre_eV": -3.36, "lower_mark_eV": -5.7, "upper_mark_eV": -1.2}, "Ir 5d": {"electrons_per_atom": 7.8, "centre_eV": -3.77, "lower_mark_eV": -6.1, "upper_mark_eV": -1.3}}, "states_at_the_fermi_level_per_eV_per_atom": 0.41, "mean_states_per_eV_per_atom_in_ranges_from_the_fermi_level": {"−1.5 to 0 eV": 0.8, "−0.3 to 0 eV": 0.46, "0 to 0.3 eV": 0.39, "0 to 1.5 eV": 0.69}, "shares_at_the_fermi_level_percent": {"W 5d": 57, "Rh 4d": 18, "Ir 5d": 15, "the rest": 10}, "states_at_the_fermi_level_per_eV_per_atom_of_its_element": {"W 5d": 0.46, "Rh 4d": 0.29, "Ir 5d": 0.25}}, "ground_state": {"method": "r²SCAN", "program": "our DFT code", "energy_above_hull_meV_per_atom": 19, "magnetic_order": "none"}, "notes_on_the_results": {"notes": ["Within 1.5 eV of the Fermi level the density of states, per eV and atom and averaged over about 0.1 eV, is highest (1.10) at the lower end of that range. Within 1.5 eV of the Fermi level it is lowest (0.39) at +0.25 eV."]}, "run_times": {"this_property": ["Our DFT code, r²SCAN single point with density of states (4 atoms, 819 k-points, 4,896-point k-mesh for the density of states): 25 s on 4 vCPUs (AMD EPYC)."]}}